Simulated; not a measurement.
{"formula": "Hg2CdZnS4", "space_group": "I-42m", "property": "piezoelectric response", "method": {"name": "r²SCAN, from the Berry phases and stresses of strained cells, the Born charges and the vibrations at Γ, at 0 K", "program": "dft", "known_error": "In our tests of r²SCAN on three crystals like wurtzite, d₃₃ was 2 to 20% from the measured one, and a soft crystal's coefficients, or those whose electrons' and atoms' parts largely cancel, can be much further off."}, "notes": ["The coefficients are the independent ones of one domain, in Voigt's notation, with x along a and y in the plane of a and b. e is for a held strain, and d for a free crystal.", "The values leave out spin–orbit coupling."], "caution": "The crystal's structure or ground state is in some doubt; see the notes after the results.", "structure": {"cell": {"a": 5.783, "c": 11.514}, "sites": [["Hg", "4d", 0, 0.5, 0.25], ["Cd", "2a", 0, 0, 0], ["Zn", "2b", 0, 0, 0.5], ["S", "8i", 0.2349, 0.2349, 0.3835]], "relaxed_in": "r²SCAN", "starting_structure": "a calculated one from the Alexandria database"}, "values": {"largest_longitudinal_e_C_per_m2": 0.57, "largest_longitudinal_d_pC_per_N": 10.4, "largest_shear_d_pC_per_N": 20.6, "size_of_hydrostatic_d_pC_per_N": 0.0, "largest_longitudinal_g_mV_m_per_N": 72.4, "largest_thickness_coupling_k2_percent": 2.3, "largest_shear_thickness_coupling_k2_percent": 7.3, "largest_clamped_film_e31f_C_per_m2": 0.59, "largest_harvesting_figure_GPa": 2.6, "e_C_per_m2": {"e14": -0.56, "e36": -0.37}, "d_pC_per_N": {"d14": -20.6, "d36": -12.9}, "elastic_constants_GPa": {"C11": 78.9, "C12": 56.9, "C13": 56.6, "C33": 76.8, "C44": 27.0, "C66": 28.3}}, "ground_state": {"method": "r²SCAN", "program": "dft", "energy_above_hull_meV_per_atom": 24, "magnetic_order": "none"}, "notes_on_the_results": {"notes": ["The longitudinal e is largest in size along (x, y, z) = (0.58, 0.58, 0.58), at −0.57 C/m². Of that, +0.90 comes from the electrons with the atoms held, and −1.47 from the atoms' shifts.", "A plate's most nearly longitudinal thickness vibration has a coupling k² of up to 2.3%, with the plate's normal along (x, y, z) = (0.57, 0.57, 0.60). Along it, the static permittivity with the cell held is 15.2, and the stiffness against stretching is 100 GPa. A shear thickness vibration's k² is up to 7.3%, with the normal along the lattice's [110]. Its motion is along (x, y, z) = (0.00, 0.00, 1.00), with an e of 0.56 C/m² in size and a stiffness at zero field of 27.0 GPa. The static permittivity along that normal is 16.5.", "In a film that its substrate holds in the plane, the transverse coefficient e₃₁,f, which is the charge on its faces for a stretch in the plane, is up to 0.59 C/m² in size, with the film's normal along (x, y, z) = (0.56, 0.56, 0.60). With that normal, e₃₁,f is +0.59 C/m² for a stretch along (x, y, z) = (−0.43, −0.43, 0.80), against +0.49 for one across that. Of the +0.59, −0.87 comes from the electrons with the atoms held, and +1.46 from the atoms' shifts, to which the vibration at 206 cm⁻¹ (78% S and 14% Zn, by kinetic energy) gives +0.89. The harvesting figure e₃₁,f²/ε is up to 2.6 GPa, with the normal along (x, y, z) = (0.56, 0.56, 0.61), where the film's relative permittivity is 15.5.", "In size, the largest longitudinal d is 10.4 pC/N, along (x, y, z) = (0.58, 0.58, 0.58). The largest voltage coefficient g of a plate with electrodes on its faces, which is d over the free crystal's permittivity, both along its normal, is 72.4 mV m/N, along (x, y, z) = (0.56, 0.56, 0.61). The largest shear coefficient of any cut is 20.6 pC/N in size, with the field along a, and the shear in the plane normal to the field. The crystal isn't polar, so an equal pressure on all sides gives no polarisation.", "The remaining notes are on the crystal's structure and ground state.", "Without spin–orbit coupling, a narrow gap in r²SCAN of a compound of Sb, Te, Hg or Tl can be too wide as well as too narrow."]}, "run_times": {"this_property": ["r²SCAN DFPT Γ-point phonons, permittivity and Born charges with their ground state (8 atoms, 200 k-points, further k-points of its own for the field's response): 52 s on 16 vCPUs (AMD EPYC).", "r²SCAN single point with Berry-phase polarisation, 3 runs (8 atoms, 8×8×8 k-mesh): 64 to 85 s each on 4 vCPUs (AMD EPYC), summing to 3.7 min.", "r²SCAN single point with Berry-phase polarisation, 2 runs (8 atoms, 8×8×8 k-mesh): 32 to 39 s each on 16 vCPUs (AMD EPYC).", "Together these used 48 vCPU-minutes."]}}